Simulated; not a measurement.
{"material": "a (101) superlattice of rutile TiO₂ and HfO₂, with 2 and 1 planes of cations in turn, stress-free", "wanted": "its permittivity, soft modes and gap, as a capacitor's dielectric", "series": ["a (101) superlattice of rutile TiO₂ and another oxide, with 2 and 1 planes of cations in turn, stress-free: that oxide changes", "a (hkl) superlattice of rutile TiO₂ and HfO₂, with 2 and 1 planes of cations in turn, stress-free: the layers' plane changes", "a (101) superlattice of rutile TiO₂ and HfO₂, stress-free: the number of planes of each changes"], "method": "Plane-wave PAW DFT in VASP 6.6.1 (a patched build, r10), at 0 K and without spin, in a neutral periodic cell, Ti₈Hf₄O₂₄. It has a cutoff of 600 eV, mostly the GW potentials, a correction for Pulay stress, and 18 k-points, moved a quarter of a step off Γ. The learned potential PET-MAD searched for distortions from 34 shaken starts, and PBEsol relaxed its lowest 2 minima and went on from the lowest. Each functional relaxed the atoms and the lattice itself, and went on downhill wherever a vibration at Γ was unstable, alone or with a strain, whose stiffness was taken from the learned potential. So only distortions with this cell's period were tried. Force constants are by central differences: along all 105 directions in PBEsol, and along the soft and polar ones (14 in r²SCAN+rVV10 and 14 in the LDA) in the others, with PBEsol's between the rest. Optical permittivities and Born charges are by perturbation theory, which VASP doesn't have for meta-GGAs. So each permittivity that is labelled r²SCAN+rVV10 has that functional's structure and forces, but PBEsol's optical part and Born charges on that structure. For fields of 1 MV/cm, the atoms are relaxed at fixed strain under the field's forces on their zero-field Born charges, with the symmetry that the field leaves. Gaps are on a finer mesh through Γ. A hybrid's is for the r²SCAN+rVV10 structure, as PBEsol's gap there plus the hybrid's change from it on a coarse mesh. The dielectric-dependent hybrid is PBE0 with its share of exact exchange set to 1 over PBEsol's mean optical permittivity there.", "definitions": "Permittivities are relative and at fixed strain, for one domain with classical ions at 0 K, and have no part from moving walls, hopping defects or carriers. a, b and c are the conventional axes of the ideal rutile structure, as this cell deforms them. Where it shears them, values along a, b and c are along the three perpendicular directions that lie nearest to them. A mean is a third of the trace. A numerical range is for every force constant being 0.1 eV/Å² stiffer or softer, and a permittivity is given as over a value where a direction that carries a dipole is too flat to resolve. The permittivity between two fields is the change in electric displacement over the change in field, each applied to the relaxed cell. An axis's soft mode is the lowest transverse vibration that gives at least a tenth of the ions' permittivity along it, or else the one that gives most. Where several give about a tenth, a slight change in the forces can change which that is. A negative frequency is an imaginary one. A polar distortion is one that allows a polarisation which the ions on their ideal sites wouldn't, and may be only a dopant's off-centring. Shifts are from the nearest ideal sites, less the anions' mean shift. Their polarisation has no part from the electrons, and includes that of the atoms that move around a dopant or vacancy, which isn't ferroelectricity. Space groups hold within 0.012 Å, and coordinations are Hoppe's effective ones. A cell's framework is the bonds of the cations on Ti's sites, up to 1.3 times each one's mean length. The cell counts as its phase while it keeps most of the ideal framework's bonds, gains few others, and keeps roughly its shape, so it may be tilted, distorted, or rebuilt around a dopant.", "known_errors": ["Against measurements, where the first method is judged by marks that were set beforehand. In these checks alone, a cell with any polar distortion counts as having a 1/ε of 0, since none of the measured crystals is ferroelectric.", "1/ε of rutile, anatase, SnO₂ and GeO₂ at room temperature, in r²SCAN+rVV10, PBEsol and the LDA: 7 values are off by a mean 27%, 31% and 21%, or with signs −23%, −31% and −19% (mark 20%). That misses.", "1/ε of rutile, titanates and BaZrO₃ under 50 K, in r²SCAN+rVV10, PBEsol and the LDA: 6 values are off by a mean 32%, 49% and 31%, or with signs −27%, −49% and −2.7% (mark 20%). That misses.", "1/ε between undoped oxides or their axes, in r²SCAN+rVV10, PBEsol and the LDA: 20 changes are off by 23%, 24% and 26% of their mean size (mark 50%); the sign is right in 20, 20 and 20 of 20 (mark 80%). That passes. Scored again afterwards, with each polar cell's own permittivity: 20 changes are off by 24%, 26% and 26% of their mean size; the sign is right in 20, 19 and 20 of 20.", "SrTiO₃'s permittivity between ±1 MV/cm at room temperature, from a fit that is probably extrapolated, and which of two directions in rutile a field lowers more, in r²SCAN+rVV10, PBEsol and the LDA: 1 value is off by 39%, 54% and 17%, or with signs 39%, 54% and 17% (mark 30%); the sign is right in 1, 1 and 1 of 1 (mark 100%). That misses.", "Undoped oxides' soft modes at room temperature, in r²SCAN+rVV10, PBEsol and the LDA: 11 values are off by a mean 17%, 27% and 15%, or with signs −14%, −27% and −9% (mark 15%). That misses.", "Undoped oxides' lattice constants at room temperature, in r²SCAN+rVV10, PBEsol and the LDA: 12 values are off by a mean 0.2%, 0.3% and 1.2%, or with signs −0.2%, −0.3% and −1.2% (mark 0.5%). That passes.", "Undoped oxides' optical permittivity, which for the first method is PBEsol's on its structure, in r²SCAN+rVV10, PBEsol and the LDA: 7 values are off by a mean 15%, 16% and 15%, or with signs 15%, 16% and 15% (mark 10%). That misses.", "Undoped oxides' gaps, mostly optical ones, in HSE06, the dielectric-dependent hybrid, r²SCAN+rVV10, PBEsol and the LDA: 18 values are off by a mean 8%, 6%, 29%, 42% and 40%, or with signs −2.6%, 3.0%, −29%, −42% and −40% (mark 10%); 11 changes are off by 38%, 20%, 38%, 48% and 43% of their mean size (mark 50%); the sign is right in 10, 11, 10, 9 and 10 of 11 (mark 80%). That passes.", "No superlattice has a check against measurements.", "Undoped rutile TiO₂ is much too soft here. Its permittivity in r²SCAN+rVV10 is about 270 along a and 440 along c, against a measured 90 and 167 at room temperature, and 115 and 251 at 4 K (Samara and Peercy). So it probably turns polar too readily with strain or dopants. In PBEsol even the stress-free crystal distorts, by its vibration at (½, ½, ¼), which the real one doesn't.", "A ferroelectric cell's permittivity is that of one frozen domain. So a dopant or strain that makes it more polar can lower it here, and yet raise it at room temperature, by bringing the Curie point nearer. No such permittivity has a check against measurements.", "A finer k-mesh moved a soft mode's force constant by up to 0.1 eV/Å² in rutile, anatase and SrTiO₃, which is about 3% of a permittivity of 100, and 30% of one of 1,000. Equivalent axes can differ by as much. Four cases were repeated whole on finer meshes, which moved their gaps by under 1%.", "In the first 63 repeats in Quantum ESPRESSO, with other potentials, PBEsol's 1/ε differed by a median 3%. Soft crystals differed more: KTaO₃'s permittivity was about 330 here and 2,500 there, and BaO's 109 and 75.", "The learned potential slightly favours polar forms. Of the first 135 cells that were searched again from another seed, two ended lower, by 1 and 4 meV per formula unit. "], "static_permittivity_normal_to_the_layers": {"r²SCAN+rVV10": 77.2, "PBEsol": 90.9, "LDA": 81.7}, "static_permittivity_along_a_b_c": {"r²SCAN+rVV10": [134, 230, 134], "PBEsol": [114, 320, 141], "LDA": [150, 184, 153]}, "mean_static_permittivity": {"r²SCAN+rVV10": 166, "PBEsol": 192, "LDA": 163}, "principal_static_permittivities": {"r²SCAN+rVV10": [72.1, 196, 230], "PBEsol": [79.6, 176, 320], "LDA": [74.6, 184, 229]}, "optical_permittivity_along_a_b_c": {"PBEsol on the r²SCAN+rVV10 structure": [6.22, 6.35, 7.2], "PBEsol": [6.14, 6.3, 7.15], "LDA": [6.3, 6.39, 7.27]}, "normal to the layers": {"static_permittivity's_numerical_range": {"r²SCAN+rVV10": [75.2, 79.3], "PBEsol": [87.9, 94.2], "LDA": [79.3, 84.5]}, "permittivity_between_fields_of_±1_MV_per_cm": {"r²SCAN+rVV10": 77.1, "PBEsol": 91.5, "LDA": 81.1}, "polarisation_gained_in_each_field_uC_per_cm2": {"r²SCAN+rVV10": [6.74, 6.74], "PBEsol": [8.02, 8.02], "LDA": [7.09, 7.09]}, "energy_stored_in_each_field_J_per_cm3": {"r²SCAN+rVV10": [3.37, 3.37], "PBEsol": [4.02, 4.02], "LDA": [3.53, 3.53]}}, "soft_mode_along_a_b_c_per_cm": {"r²SCAN+rVV10": [67, 58, 67], "PBEsol": [64, 46, 64], "LDA": [63, 61, 63]}, "its_share_of_the_ions'_permittivity": {"r²SCAN+rVV10": [0.35, 0.58, 0.49], "PBEsol": [0.25, 0.69, 0.46], "LDA": [0.33, 0.42, 0.53]}, "the_cell's_lowest_and_highest_optical_vibration_per_cm": {"PBEsol": [46, 800]}, "gap_eV": {"r²SCAN+rVV10": 2.5, "PBEsol": 2.17, "LDA": 2.09, "HSE06": 3.71, "dielectric-dependent hybrid": 3.53}, "dielectric-dependent_hybrid's_share_of_exact_exchange": 0.152, "space_group": {"r²SCAN+rVV10": "P2_1/c", "PBEsol": "P2_1/c", "LDA": "P2_1/c"}, "a_b_c_A": {"r²SCAN+rVV10": [4.654, 4.672, 3.045], "PBEsol": [4.666, 4.679, 3.036], "LDA": [4.62, 4.643, 3.015]}, "angles_deg": {"r²SCAN+rVV10": [90.0, 90.2, 90.0], "PBEsol": [90.0, 90.3, 90.0], "LDA": [90.0, 90.2, 90.0]}, "volume_per_formula_unit_A3": {"r²SCAN+rVV10": 33.1, "PBEsol": 33.14, "LDA": 32.34}, "mean_polar_shift_of_Ti_along_a_b_c_A": {"r²SCAN+rVV10": [0.0, 0.0, 0.0], "PBEsol": [0.0, 0.0, 0.0], "LDA": [0.0, 0.0, 0.0]}, "what_explains_them_in_r²SCAN+rVV10": {"by_element": {"Ti": {"mean_bond_A": 1.96, "shortest_bond_A": 1.905, "coordination": 5.9, "largest_shift_A": 0.09, "mean_PBEsol_born_charge_along_a_b_c_e": [6.0, 6.22, 6.79]}, "Hf": {"mean_bond_A": 2.068, "shortest_bond_A": 2.052, "coordination": 6.0, "largest_shift_A": 0.0, "mean_PBEsol_born_charge_along_a_b_c_e": [5.44, 5.47, 7.48]}, "O": {"largest_shift_A": 0.14, "mean_PBEsol_born_charge_along_a_b_c_e": [-2.91, -2.98, -3.51]}}, "framework's_bonds": {"ideal": 72, "lost": 0, "new": 0}, "valence_edge": {"over_the_mean_potential_at_the_oxygen_cores_eV": 122.58, "elements'_shares": {"O": 0.98}}, "conduction_edge": {"over_the_mean_potential_at_the_oxygen_cores_eV": 125.08, "elements'_shares": {"Ti": 0.94}}}, "changes": {"from": "rutile TiO₂, stress-free", "1000 over the mean static permittivity": {"r²SCAN+rVV10": 2.9, "PBEsol": 3.1, "LDA": 2.1, "methods_agree_on_the_sign": "yes"}, "the gap, in eV": {"r²SCAN+rVV10": 0.29, "PBEsol": 0.3, "LDA": 0.25, "HSE06": 0.31, "dielectric-dependent hybrid": 0.53, "methods_agree_on_the_sign": "yes"}}, "r²SCAN+rVV10_structure": {"cell_A": [[0.0, 4.672, 0.0], [4.642, 0.0, 6.08], [9.32, 0.0, -6.108]], "fractional_positions": {"Ti": "0.5057 0.0097 0.2542; 0.9943 0.0097 0.0042; 0.4943 0.3237 0.0792; 0.5057 0.0097 0.7542; 0.9943 0.0097 0.5042; 0.4943 0.3237 0.5792; 0.0057 0.3237 0.3292; 0.0057 0.3237 0.8292", "Hf": "0.5000 0.6667 0.4167; 0.0000 0.6667 0.1667; 0.5000 0.6667 0.9167; 0.0000 0.6667 0.6667", "O": "0.1977 0.1025 0.3514; 0.3023 0.1025 0.1014; 0.6977 0.2308 0.2320; 0.2027 0.4222 0.1907; 0.6790 0.5545 0.0726; 0.1790 0.7788 0.0107; 0.1977 0.1025 0.8514; 0.3023 0.1025 0.6014; 0.6977 0.2308 0.7320; 0.8023 0.2308 0.4820; 0.2027 0.4222 0.6907; 0.2973 0.4222 0.4407; 0.6790 0.5545 0.5726; 0.8210 0.5545 0.3226; 0.1790 0.7788 0.5107; 0.3210 0.7788 0.2607; 0.7027 0.9112 0.3927; 0.7973 0.9112 0.1427; 0.8023 0.2308 0.9820; 0.2973 0.4222 0.9407; 0.8210 0.5545 0.8226; 0.3210 0.7788 0.7607; 0.7027 0.9112 0.8927; 0.7973 0.9112 0.6427"}}, "run_times": ["a search with the learned potential PET-MAD (36 atoms): 151 s on 16 vCPUs (AMD EPYC).", "PBEsol relaxation in VASP, 3 runs (36 atoms): 440 to 832 s each on 32 vCPUs (AMD EPYC).", "PBEsol forces on displaced atoms in VASP, 4 runs (36 atoms): 1,388 to 2,040 s each on 32 vCPUs (AMD EPYC, Intel Xeon).", "r²SCAN+rVV10 relaxation in VASP, 2 runs (36 atoms): 1,204 to 1,467 s each on 32 vCPUs (AMD EPYC, Intel Xeon).", "PBEsol permittivity and Born charges by perturbation theory in VASP, 2 runs (36 atoms): 2,800 to 3,375 s each on 32 vCPUs (Intel Xeon).", "r²SCAN+rVV10 forces on displaced atoms in VASP, 3 runs (36 atoms): 1,074 to 1,603 s each on 32 vCPUs (AMD EPYC, Intel Xeon).", "r²SCAN+rVV10 relaxation under constant forces in VASP (36 atoms): 2,287 s on 32 vCPUs (AMD EPYC).", "r²SCAN+rVV10 levels on a fine mesh in VASP (36 atoms): 616 s on 32 vCPUs (AMD EPYC).", "PBEsol relaxation under constant forces in VASP (36 atoms): 1,049 s on 32 vCPUs (AMD EPYC).", "PBEsol levels on a fine mesh in VASP, 2 runs (36 atoms): 266 to 320 s each on 32 vCPUs (AMD EPYC, Intel Xeon).", "LDA relaxation in VASP, 2 runs (36 atoms): 387 to 1,298 s each on 32 vCPUs (AMD EPYC).", "LDA forces on displaced atoms in VASP (36 atoms): 1,615 s on 32 vCPUs (AMD EPYC).", "LDA permittivity and Born charges by perturbation theory in VASP (36 atoms): 2,753 s on 32 vCPUs (Intel Xeon).", "LDA relaxation under constant forces in VASP (36 atoms): 376 s on 32 vCPUs (Intel Xeon).", "LDA levels on a fine mesh in VASP (36 atoms): 225 s on 32 vCPUs (Intel Xeon).", "HSE06 single point in VASP (36 atoms): 1,097 s on 32 vCPUs (AMD EPYC).", "dielectric-dependent hybrid single point in VASP (36 atoms): 1,287 s on 32 vCPUs (AMD EPYC)."]}